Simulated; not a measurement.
{"formula": "SmRhZn", "space_group": "Pnma", "property": "phonon-limited electrical resistivity", "method": {"name": "Harmonic phonons and their coupling to the electrons by linear response in r²SCAN, without spin–orbit coupling, and then the Boltzmann equation, whose result our own script scales to the converged plasma energy", "program": "our DFT code", "known_error": "In our tests it gave 0.35 to 1.6 times the measured resistivities of 37 compounds, and typically 0.85 times, but no crystal in those tests has 4f moments."}, "notes": ["The mesh of phonons stands for a supercell 11 Å wide. The electrons' smearing of 0.4 eV, with which the phonons were calculated, can hide a weak charge-density wave.", "The resistivity that is given without an axis is the inverse of the conductivity's mean over directions, the mean free path is a mean too, and the plasma energy a root mean square.", "The 4f moments of Sm, which would scatter the carriers too, are left out.", "In our tests on 20 superconductors, λ in r²SCAN was typically 1.5 times the value inferred from experiment.", "The remaining notes are on the crystal's structure and ground state.", "Sm is calculated as trivalent, with its 4f electrons held in the core, so their moment and levels are left out. Its PAW file is pslibrary's, regenerated with an added f projector that was set by agreement with VASP."], "structure": {"cell": {"a": 7.006, "b": 4.076, "c": 8.108}, "sites": [["Sm", "4c", 0.0375, 0.25, 0.1869], ["Rh", "4c", 0.2596, 0.25, 0.8803], ["Zn", "4c", 0.1377, 0.25, 0.5637]], "relaxed_in": "r²SCAN", "starting_structure": "a calculated one from the Materials Project"}, "values": {"resistivity_300K_microohm_cm": 31, "resistivity_by_axis_300K_microohm_cm": {"a": 30, "b": 22, "c": 54}, "resistivity_rise_300K_percent_per_K": 0.35, "resistivity_77K_microohm_cm": 6.1, "resistivity_of_8nm_wire_along_best_of_three_axes_300K_microohm_cm": 33, "current_weighted_mean_free_path_300K_nm": 6.0, "drude_lifetime_300K_fs": 10, "electronic_thermal_conductivity_by_wiedemann_franz_300K_W_per_m_K": 24, "plasma_energy_eV": 3.9, "root_mean_square_fermi_speed_1e6_m_per_s": 0.49, "states_of_both_spins_at_fermi_level_per_eV_per_atom": 0.46, "electron_phonon_coupling_lambda": 0.4, "transport_electron_phonon_coupling": 0.4, "phonon_energy_below_which_half_of_the_transport_coupling_lies_meV": 12}, "ground_state": {"method": "r²SCAN", "program": "our DFT code", "energy_above_hull_meV_per_atom": 0, "magnetic_order_without_4f_moments": "none"}, "notes_on_the_results": {"notes": ["In μΩ cm, the resistivity is 1207 times the transport coupling, λ_tr, over the square of the plasma energy in eV, times 0.98 for how fully 300 K excites the phonons, and times 0.99 for the rest: the current favours the states that scatter least, and the bands change within kT of the Fermi level. The rise with temperature and the value at 77 K are by Ziman's formula, which at 77 K lay 10 to 80% above the full Boltzmann equation in our tests.", "The wire is a square one along b, the best of three directions at right angles, whose walls scatter every electron diffusely.", "The mean free path isn't scaled to the converged plasma energy, and its convergence with the mesh for the Fermi surface wasn't checked. With an eighth of the points on the mesh for the Fermi surface, the resistivity comes out within 1%, and changes by up to 2% along single directions, and the wire's differs by 4%. The full mesh's density of states is within 3% of the converged one. The phonons' own mesh wasn't refined. The phonons were calculated directly at only some of the wavevectors that would double the primitive cell, so an instability there could be missed. They are only interpolated at q = (0, 0, 0.5), q = (0, 0.5, 0.5), q = (0.5, 0, 0.5) and q = (0.5, 0.5, 0.5) in the reciprocal axes of the cell that is given."]}, "run_times": {"this_property": ["Our DFT code, r²SCAN single point, 2 runs (12 atoms): 11 s (54 k-points) and 50 s (360 k-points) on 4 vCPUs (Intel Xeon).", "Our DFT code, r²SCAN relaxation (12 atoms, 168 k-points, 2 steps): 19 s on 16 vCPUs (AMD EPYC).", "Our DFT code, r²SCAN DFPT electron–phonon coupling with its ground state, Boltzmann resistivity and Eliashberg equations (12 atoms, 216 k-points, 8-point q-mesh, 4,096-point fine k- and q-mesh): 2.4 h on 60 vCPUs (Intel Xeon).", "Together these used 145 vCPU-hours."]}}